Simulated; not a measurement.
{"formula": "MgZn3Se4", "space_group": "P-43m", "property": "point defect", "of": {"defect": "Zn on Se's site"}, "method": {"name": "r²SCAN supercell at one k-point, searched from several starting structures in PBEsol, corrected for its size, and set against HSE06's band edges, with the energies of the states that are stable or nearly so from a larger supercell of 96 atoms", "program": "VASP 6.6.1, with our DFT code for the band edges and the permittivity, and pydefect 0.10.1 for the correction", "known_error": "This sort of defect wasn't checked systematically, but donors' levels deeper than 0.1 eV were 0.4 eV from measured ones on average, and anion vacancies' 0.6 eV; formation energies were 0.5 eV off for Schottky and Frenkel pairs, nearly all in halides, and a like calculation of neutral oxygen vacancies was 0.8 eV off; those tests had no larger supercell."}, "notes": ["The remaining notes are on the crystal's structure and ground state.", "The gap in r²SCAN is typically 20 to 30% too narrow, by our tests."], "caution": "Some of these results are doubtful; see the notes after them.", "structure": {"cell": {"a": 5.738}, "sites": [["Mg", "1a", 0, 0, 0], ["Zn", "3c", 0, 0.5, 0.5], ["Se", "4e", 0.2562, 0.2562, 0.2562]], "relaxed_in": "r²SCAN", "starting_structure": "an ordered model of a disordered alloy, made by putting other elements into a structure from the Materials Project or the Crystallography Open Database and relaxing it with the learned potential PET-OMat"}, "values": {"host_band_gap_eV": 2.63, "stable_charges": [2, 1, 0, -1], "transition_levels": [{"charges": "+2/+1", "above_valence_band_eV": 1.45, "below_conduction_band_eV": 1.18}, {"charges": "+1/0", "above_valence_band_eV": 1.67, "below_conduction_band_eV": 0.96}, {"charges": "0/-1", "above_valence_band_eV": 2.29, "below_conduction_band_eV": 0.35}], "formation_energy_with_fermi_level_at_valence_band_top_eV": {"+2": -0.13, "+1": 1.32, "0": 2.99, "-1": 5.28, "-2": 8.2}, "formation_energy_with_fermi_level_in_mid_gap_eV": 2.5, "growth_for_these_energies": {"favours_the_defect": "most", "chemical_potentials_from_elements_at_0_K_eV": {"Zn": 0.0, "Se": -1.7}, "in_equilibrium_with": ["the phases into which the crystal would decompose, in its place", "elemental Zn", "solid MgSe from the Materials Project"]}, "opposite_growth": {"chemical_potentials_from_elements_at_0_K_eV": {"Zn": -1.67, "Se": -0.03}, "in_equilibrium_with": ["the phases into which the crystal would decompose, in its place", "solid ZnSe from the Materials Project", "solid MgSe₂ from the Materials Project"], "adds_to_formation_energy_eV": 3.33}, "unpaired_electrons": {"+2": 0, "+1": 1, "0": 0, "-1": 1}, "capture_of_a_carrier": {"charge_before": 1, "captures": "hole", "zero_phonon_line_eV": 1.45, "relaxation_energy_eV": 0.59, "mean_phonon_energy_meV": 18, "huang_rhys_factor": 32.7, "classical_barrier_to_nonradiative_capture_eV": 0.31, "emission_peak_if_radiative_eV": 0.86, "emission_width_at_300_K_eV": 0.42}}, "ground_state": {"method": "r²SCAN", "program": "our DFT code", "energy_above_hull_meV_per_atom": 14, "magnetic_order": "none"}, "notes_on_the_results": {"notes": ["Charges from +2 to −4 were calculated, in a supercell of 48 atoms whose images lie 9.9 Å apart. There, at one mean-value k-point, away from Γ, VASP relaxed 28 defect structures with PBEsol, and then, with r²SCAN, the best at each charge that the defect held. A relaxation stops, often at its first step in the second functional, once it is predicted to gain under 4 meV more in the first or 8 meV in the second, and that gain is counted. One that runs out of steps may have up to 50 meV left. The size correction (after Kumagai and Oba) uses a static permittivity of 8.8.", "Aligned by the mean electrostatic potential, HSE06's valence-band top lies 0.34 eV below r²SCAN's, and its conduction-band bottom 0.17 eV above r²SCAN's, whose gap is 2.12 eV with the supercell's settings. Unless it is said below, a deep level stays put while those edges move, so its depth changes by that edge's shift.", "With r²SCAN, VASP also relaxed the states that are stable or nearly so in a larger supercell, of 96 atoms whose images lie 14.1 Å apart, and corrected them likewise. That changed their energies by −0.07 eV at +2, +0.02 eV at +1, +0.13 eV at 0, +0.02 eV at −1 and +0.09 eV at −2. The results include those changes, while the structures, the relaxation that follows a capture and any other state's energy are the first cell's. Counting from the valence-band top, the first cell alone gave (+2/+1) at 1.35 eV; (+1/0) at 1.57 eV; (0/−1) at 2.39 eV. A still larger cell might move (+1/0) and (0/−1) by up to as much again, either way.", "At a charge of −1, with one unpaired electron and 62% of the atoms' spin on three Zn, it has 3 Zn at 2.37 to 2.40 Å and 1 Mg at 2.68 Å, where Se had 3 Zn at 2.46 Å and 1 Mg at 2.55 Å, and lies 0.5 Å off the site, and one Zn atom has moved 0.9 Å off its site. At a charge of 0, it has 3 Zn at 2.36 to 2.53 Å and 1 Mg at 2.80 Å, where Se had 3 Zn at 2.46 Å and 1 Mg at 2.55 Å, and lies 0.6 Å off the site, and one Zn atom has moved 0.9 Å off its site. At a charge of +1, with one unpaired electron and 62% of the atoms' spin on three Zn, it has 3 Zn at 2.50 to 2.90 Å and 1 Mg at 2.96 Å, where Se had 3 Zn at 2.46 Å and 1 Mg at 2.55 Å, and lies 0.5 Å off the site. At a charge of +2, it has 3 Zn at 2.73 to 2.77 Å and 3 Se at 3.10 to 3.13 Å, where Se had 3 Zn at 2.46 Å and 1 Mg at 2.55 Å (of which 1 Mg is now 3.67 Å away), and lies 1.0 Å off the site.", "At a charge of −2 it or the atoms near it can rearrange, but the best such structure that was found misses being stable by 0.30 eV where it comes nearest: it has 3 Zn at 2.29 to 2.37 Å and 1 Mg at 2.56 Å, where Se had 3 Zn at 2.46 Å and 1 Mg at 2.55 Å, and lies 0.5 Å off the site, and one Zn atom has moved 0.9 Å off its site.", "These energies put the crystal 14 meV per atom above its competing phases of other formulas, which is within the functional's error, so it is taken as level with them, which narrows the chemical potentials' range or fixes them.", "At a charge of +1 the defect can capture a hole from the valence-band top, which frees 1.45 eV. The atoms then move, by 6.2 amu^½ Å in mass-weighted distance, and give 0.59 eV to phonons, so the emission peaks at 0.86 eV. Of that relaxation, 0.11 eV is the correction for the cell's size, mostly for the ions' polarisation beyond it. The motion and its forces are only those within the cell. By the forces that set off that motion, the phonons' mean energy is 18 meV, and so the Huang–Rhys factor is 33. That makes the band 0.24 eV wide at half its height in the cold, and 0.42 eV at 300 K. The two states' parabolas cross 0.31 eV up, which is the classical barrier to capture without light. Any error in HSE06's gap passes into these energies. Stiff modes rule the phonons' mean energy, so the Huang–Rhys factor is a lower bound. In our tests in GaN, this method's emission peaks were 0.15 to 0.9 eV too low.", "With the Fermi level at the valence-band top, the formation energy is 12.17 eV at a charge of −3 and 16.36 eV at −4. By these runs those charges are never stable, and in a larger cell the defect may not keep them.", "With the Fermi level less than 0.07 eV above the valence-band top its energy is below zero, so it would form until it had pushed the Fermi level back.", "The charge +1 is stable by only 0.11 eV, which is within this method's error, so it may not be stable at all. Only the nearest neighbours are listed, so longer bonds may be left out. HSE06 often makes so wide a gap too narrow, by a few tenths of an eV or, in the widest, by over 2 eV, so levels may lie further from one edge or both than is given, and one just inside the true gap may be missed. The edges' error also passes into the formation energies of charged states, and of those with a shallow or localised carrier.", "Another form of this crystal is 2 meV per atom lower, so this one may be unstable to a distortion that this supercell can't hold."]}, "run_times": {"this_property": ["Our DFT code, r²SCAN single point (8 atoms, 54 k-points): 3 s on 4 vCPUs (AMD EPYC 9R45).", "Our DFT code, HSE06 single point (8 atoms, 54 k-points): 18 s on 16 vCPUs (AMD EPYC).", "Our DFT code, r²SCAN single point with band energies (8 atoms, 5×5×5 k-mesh, bands at 4 k-points): 8 s on 4 vCPUs (AMD EPYC).", "Our DFT code, r²SCAN DFPT Γ-point phonons, permittivity and Born charges with their ground state (8 atoms, 5×5×5 k-mesh, further k-points of its own for the field's response): 76 s on 4 vCPUs (Intel Xeon 6975P-C).", "pydefect, finite-size charge corrections, 34 runs: 2 to 4 s each on 4 vCPUs, summing to 80 s.", "Its runs, timed or not, include those on the perfect crystal, and any on an element, but not those behind its hull of competing phases."]}}